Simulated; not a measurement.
{"formula": "GaP", "crystal": "GaP", "space_group": "F-43m", "property": "how much a point defect lowers the lattice thermal conductivity", "of": {"defect": "Sn on P's site", "site": "4c (0.25, 0.25, 0.25)", "charge": -1, "unpaired_electrons": 0, "guest's_distance_from_that_site_in_r²SCAN_Å": 0.0, "masses_amu": {"Sn": 118.7, "P": 31.0}, "1e20_per_cm3_as_percent_of_the_atoms": 0.2}, "series": ["Defects on P's site in GaP, at a charge of −1, as scatterers of heat", "Sn on P's site in GaP, at each charge, as a scatterer of heat", "Sn on P's site in different crystals, at a charge of −1, as a scatterer of heat"], "method": {"programs": "VASP 6.6.1 for the forces, phono3py 4.13 for three-phonon scattering and the Boltzmann equation, FourPhonon 1.3 for four-phonon scattering, and our own scripts for the sum over the three lowest branches, isotope scattering (by Tamura's formula), relaxations, force constants and T-matrix", "steps": ["The defect's spin and starting structure were taken from a separate search of ours in VASP, among several structures. By that search's energies in r²SCAN, set against HSE06's band edges, this is its stable charge for Fermi levels from 0.77 to 2.26 eV above the valence-band top, in a gap of 2.26 eV.", "It was relaxed in r²SCAN in supercells of 64 and 216 sites, and from r²SCAN's structure in HSE06 and in PBEsol in 64, each at that method's own lattice constants, in a uniform background charge. Since one k-point can distort a defect in the small supercell, r²SCAN relaxed it there with 4 symmetric ones, and the force that one alone then leaves was taken out of the other two methods' relaxations. Its distances and stretching constants are given for the large supercell in r²SCAN, and for the small one in the other two.", "In each of those, force constants were calculated for the guest and its first neighbours, and for any far-moved or spin-bearing atoms and their neighbours, by moves of ±0.02 Å, with symmetry used for equivalent atoms. In r²SCAN's small supercell that was done for the nearest 17 atoms, out to about the second neighbours, and every method takes the outer ones' part from there. HSE06 and PBEsol take the change from the small supercell to the large one from r²SCAN. Further out, to about 11 Å, the change in the force constants comes from the defect's strain and the pure crystal's third-order constants.", "Each phonon's rate of scattering is the T-matrix's, which holds to all orders for one defect in an endless crystal (after Mingo and others, 2010). It's averaged over the defect's orientations, multiplied by the concentration, and added to the phonon's other rates. A rate that is given for a frequency is a weighted mean over the phonons within about 12% of it, each scaled to it as the fourth power (or within about 20% and as the square, for the pure crystal's). So near a sharp resonance it can be far from the rate at that very frequency. Mass and bonds interfere, so their separate parts don't add up to the whole. A resonance here is a frequency at which one scattering channel's phase shift rises through an odd multiple of π/2, where that channel scatters as strongly as it can. It may be sharp or very broad, and is counted only if the shift goes on by at least 0.1π before it falls back. The shifts are found with the crystal's spectrum smoothed over about 0.2% of its highest frequency, so a resonance that needs a sharper feature of that spectrum, such as a flat band's edge, isn't counted. In 200 tests on coarser grids of frequencies and wavevectors, 96% gave the same result within 3%. In the others the lowest resonance moved by up to 60%, or was found on only one grid.", "The pure crystal was relaxed in each method, at 0 K and with no thermal expansion. HSE06's was relaxed in r²SCAN with the hybrid's change in the forces and stress added, as found in a supercell of 64 atoms.", "Its harmonic force constants come from moving each atom by ±0.02 Å, in r²SCAN in a supercell of 216 atoms. HSE06's and PBEsol's are those, plus the method's own difference from r²SCAN in 64 atoms. Each supercell has one k-point, away from Γ, and a cutoff of 420 eV. The host's Ga has its d shell in the PAW core. The dipoles' long-range part has VASP's Born charges in PBEsol, and the electronic permittivity in r²SCAN from our DFT code. It's multiplied by 1.02 in HSE06 and 0.89 in PBEsol, as fitted to their distant force constants.", "Its third- and fourth-order constants were fitted to the forces in small, randomly shaken supercells, in r²SCAN and in PBEsol. HSE06 has no fit of its own. It takes r²SCAN's, with the third order multiplied by 1.01, the ratio of the two methods' cubic forces in one shaken supercell.", "The conductivity is the lattice's alone, with three-phonon, four-phonon and natural isotope scattering, and is a mean over directions unless one is named. Relaxation times were summed over a mesh of 29,791 wavevectors, except in the three lowest branches, which our own script summed over 6,000 distinct ones that crowd towards Γ. There the three- and four-phonon rates are interpolated, with the three-phonon ones near Γ calculated on meshes two and four times as fine. For longer waves than were calculated, both are taken to fall as the square of the frequency. What the full solution of the Boltzmann equation adds to the relaxation times' result was taken from a mesh of 9,261 wavevectors, and the tunnelling between branches was added."], "known_error": "This method missed our pass mark against measurements at 300 K. For 11 impurities that give few free carriers, r²SCAN's added thermal resistivity is typically off by a factor of 1.6, either way, where the mark was 1.5. The worst three are off by 2.5 to 3, and the conductivity itself typically by 22%. Of 21 pairs of their samples that differ clearly, 15 are in the right order. A twelfth impurity gave no result. It's much worse for dopants that give free carriers. For five in Si, 3C-SiC and GaN, the measured added resistivity is typically four times r²SCAN's, and can be far more, probably because the carriers' own scattering is left out. So these values aren't those of a crystal with that many free carriers. The change in the force constants is cut off beyond the nearest atoms, in every method alike. Against r²SCAN's own forces for a frozen sound wave, on ten dopants, that put the bonds' part of the scattering off by about 10% in the middle of the acoustic band, and by a typical factor of 1.5 (2.7 at worst) at the lowest frequencies tested, either way. Against published calculations of 12 defects, r²SCAN's added resistivity is within 40% for nine. For three shallow dopants it's about two to four times smaller than theirs, which we haven't explained."}, "results": {"r²SCAN": {"mean_conductivity_at_300_K_without_free_carriers_W_per_m_K": {"pure": 103, "1e17 per cm³": 102, "1e18 per cm³": 95.6, "1e19 per cm³": 70.8, "1e20 per cm³": 38.9, "1e21 per cm³": 18.0}, "defects_per_cm3_that_lower_it_by": {"a tenth": 1.6e+18, "half": 3.8e+19}, "with_1e20_defects_per_cm3": {"fall_at_300_K_percent": 62, "added_thermal_resistivity_at_300_K_m_K_per_kW": 16, "conductivity_at_300_K_with_part_of_the_scattering_W_per_m_K": {"the change of mass alone": 46.4, "the change of the bonds alone": 69.5}, "other_conductivities_W_per_m_K": {"at 200 K": {"pure": 173, "with_defects": 56.7}, "at 400 K": {"pure": 71.1, "with_defects": 30.3}, "at 600 K": {"pure": 42.1, "with_defects": 21.4}, "with boundaries that limit free paths to 20 nm, at 300 K": {"pure": 8.03, "with_defects": 6.18}, "with boundaries that limit free paths to 100 nm, at 300 K": {"pure": 22.3, "with_defects": 12.8}, "with boundaries that limit free paths to 1000 nm, at 300 K": {"pure": 58.9, "with_defects": 23.2}}, "below_which_half_of_the_heat_is_carried_by_relaxation_times_at_300_K": {"frequency_THz": {"pure": 2.1}, "free_path_nm": {"pure": 770}}, "mean_scattering_rates_of_phonons_at_300_K_per_ns": {"0.5 THz": {"by_the_defects": 0.019, "by_their_mass_alone": 0.015, "by_their_bonds_alone": 0.0035, "in_the_pure_crystal": 0.77}, "1 THz": {"by_the_defects": 0.41, "by_their_mass_alone": 0.29, "by_their_bonds_alone": 0.064, "in_the_pure_crystal": 5.0}, "1.5 THz": {"by_the_defects": 4.3, "by_their_mass_alone": 2.3, "by_their_bonds_alone": 0.45, "in_the_pure_crystal": 3.6}, "2 THz": {"by_the_defects": 79, "by_their_mass_alone": 16, "by_their_bonds_alone": 2.7, "in_the_pure_crystal": 3.9}, "3 THz": {"by_the_defects": 77, "by_their_mass_alone": 34, "by_their_bonds_alone": 59, "in_the_pure_crystal": 28}, "4 THz": {"by_the_defects": 52, "by_their_mass_alone": 15, "by_their_bonds_alone": 33, "in_the_pure_crystal": 160}}}, "lowest_resonance": {"frequency_THz": 2.3}, "the_guest's_neighbours": [{"to": "4 Ga", "distance_Å": 2.5, "stretching_constant_eV_per_Å2": 8.7}], "P's_neighbours_in_the_pure_crystal": [{"to": "4 Ga", "distance_Å": 2.37, "stretching_constant_eV_per_Å2": 6.4}], "principal_stiffnesses_against_moving_that_atom_alone_eV_per_Å2": {"Sn": [13.8, 13.8, 13.8], "P in the pure crystal": [13.1, 13.1, 13.1]}}, "HSE06": {"mean_conductivity_at_300_K_without_free_carriers_W_per_m_K": {"pure": 113, "1e17 per cm³": 112, "1e18 per cm³": 105, "1e19 per cm³": 76.4, "1e20 per cm³": 41.4, "1e21 per cm³": 19.0}, "defects_per_cm3_that_lower_it_by": {"a tenth": 1.4e+18, "half": 3.4e+19}, "with_1e20_defects_per_cm3": {"fall_at_300_K_percent": 63, "added_thermal_resistivity_at_300_K_m_K_per_kW": 15, "conductivity_at_300_K_with_part_of_the_scattering_W_per_m_K": {"the change of mass alone": 49.7, "the change of the bonds alone": 74.4}, "other_conductivities_W_per_m_K": {"at 200 K": {"pure": 189, "with_defects": 60.3}, "at 400 K": {"pure": 78.3, "with_defects": 32.4}, "at 600 K": {"pure": 46.7, "with_defects": 23.0}, "with boundaries that limit free paths to 20 nm, at 300 K": {"pure": 8.41, "with_defects": 6.42}, "with boundaries that limit free paths to 100 nm, at 300 K": {"pure": 23.6, "with_defects": 13.4}, "with boundaries that limit free paths to 1000 nm, at 300 K": {"pure": 63.2, "with_defects": 24.3}}, "below_which_half_of_the_heat_is_carried_by_relaxation_times_at_300_K": {"frequency_THz": {"pure": 2.1}, "free_path_nm": {"pure": 840}}, "mean_scattering_rates_of_phonons_at_300_K_per_ns": {"0.5 THz": {"by_the_defects": 0.019, "by_their_mass_alone": 0.014, "by_their_bonds_alone": 0.0035, "in_the_pure_crystal": 0.75}, "1 THz": {"by_the_defects": 0.4, "by_their_mass_alone": 0.28, "by_their_bonds_alone": 0.064, "in_the_pure_crystal": 4.4}, "1.5 THz": {"by_the_defects": 4.1, "by_their_mass_alone": 2.2, "by_their_bonds_alone": 0.44, "in_the_pure_crystal": 3.4}, "2 THz": {"by_the_defects": 72, "by_their_mass_alone": 15, "by_their_bonds_alone": 2.6, "in_the_pure_crystal": 3.5}, "3 THz": {"by_the_defects": 80, "by_their_mass_alone": 36, "by_their_bonds_alone": 60, "in_the_pure_crystal": 24}, "4 THz": {"by_the_defects": 53, "by_their_mass_alone": 15, "by_their_bonds_alone": 33, "in_the_pure_crystal": 120}}}, "lowest_resonance": {"frequency_THz": 2.3}, "the_guest's_neighbours": [{"to": "4 Ga", "distance_Å": 2.49, "stretching_constant_eV_per_Å2": 9.1}], "P's_neighbours_in_the_pure_crystal": [{"to": "4 Ga", "distance_Å": 2.37, "stretching_constant_eV_per_Å2": 6.7}], "principal_stiffnesses_against_moving_that_atom_alone_eV_per_Å2": {"Sn": [13.9, 13.9, 13.9], "P in the pure crystal": [13.5, 13.5, 13.5]}}, "PBEsol": {"mean_conductivity_at_300_K_without_free_carriers_W_per_m_K": {"pure": 98.3, "1e17 per cm³": 97.3, "1e18 per cm³": 90.3, "1e19 per cm³": 67.2, "1e20 per cm³": 37.6, "1e21 per cm³": 17.7}, "defects_per_cm3_that_lower_it_by": {"a tenth": 1.3e+18, "half": 3.9e+19}, "with_1e20_defects_per_cm3": {"fall_at_300_K_percent": 62, "added_thermal_resistivity_at_300_K_m_K_per_kW": 16, "conductivity_at_300_K_with_part_of_the_scattering_W_per_m_K": {"the change of mass alone": 45.9, "the change of the bonds alone": 61.4}, "other_conductivities_W_per_m_K": {"at 200 K": {"pure": 168, "with_defects": 54.6}, "at 400 K": {"pure": 66.4, "with_defects": 29.2}, "at 600 K": {"pure": 38.3, "with_defects": 20.5}, "with boundaries that limit free paths to 20 nm, at 300 K": {"pure": 8.13, "with_defects": 6.18}, "with boundaries that limit free paths to 100 nm, at 300 K": {"pure": 22.0, "with_defects": 12.5}, "with boundaries that limit free paths to 1000 nm, at 300 K": {"pure": 56.3, "with_defects": 22.0}}, "below_which_half_of_the_heat_is_carried_by_relaxation_times_at_300_K": {"frequency_THz": {"pure": 2.0}, "free_path_nm": {"pure": 760}}, "mean_scattering_rates_of_phonons_at_300_K_per_ns": {"0.5 THz": {"by_the_defects": 0.025, "by_their_mass_alone": 0.018, "by_their_bonds_alone": 0.0057, "in_the_pure_crystal": 0.88}, "1 THz": {"by_the_defects": 0.6, "by_their_mass_alone": 0.38, "by_their_bonds_alone": 0.11, "in_the_pure_crystal": 3.4}, "1.5 THz": {"by_the_defects": 9.2, "by_their_mass_alone": 3.3, "by_their_bonds_alone": 0.85, "in_the_pure_crystal": 3.5}, "2 THz": {"by_the_defects": 150, "by_their_mass_alone": 31, "by_their_bonds_alone": 7.9, "in_the_pure_crystal": 5.6}, "3 THz": {"by_the_defects": 63, "by_their_mass_alone": 21, "by_their_bonds_alone": 57, "in_the_pure_crystal": 32}, "4 THz": {"by_the_defects": 57, "by_their_mass_alone": 15, "by_their_bonds_alone": 44, "in_the_pure_crystal": 110}}}, "lowest_resonance": {"frequency_THz": 2.0}, "the_guest's_neighbours": [{"to": "4 Ga", "distance_Å": 2.5, "stretching_constant_eV_per_Å2": 8.7}], "P's_neighbours_in_the_pure_crystal": [{"to": "4 Ga", "distance_Å": 2.37, "stretching_constant_eV_per_Å2": 6.5}], "principal_stiffnesses_against_moving_that_atom_alone_eV_per_Å2": {"Sn": [12.9, 12.9, 12.9], "P in the pure crystal": [12.5, 12.5, 12.5]}}}, "agreement": "At 300 K, 1e20 of these defects per cm³ lower the mean conductivity by 62% in r²SCAN, 63% in HSE06 and 62% in PBEsol. So the methods agree closely on the added resistivity, whose largest value is 1.08 times the smallest. Beside that of the P that it replaces, the guest's mean stiffness is 5% higher in r²SCAN, 3% higher in HSE06 and 3% higher in PBEsol. In every method the change of mass alone scatters more than that of the bonds. The lowest resonance is at 2.3 THz in r²SCAN, 2.3 THz in HSE06 and 2.0 THz in PBEsol.", "structure": {"host": {"cell_in_Å": {"r²SCAN": {"a": 5.467}, "HSE06": {"a": 5.463}, "PBEsol": {"a": 5.474}}, "sites_in_r²SCAN": [["Ga", "4a", 0.0, 0.0, 0.0], ["P", "4c", 0.25, 0.25, 0.25]], "starting_structure": "a measured one from the Crystallography Open Database"}, "the_guest's_place_in_r²SCAN_as_fractions_of_the_cell": [0.25, 0.25, 0.25], "nearby_atoms_in_r²SCAN_in_Å_from_the_guest_with_x_along_a_and_y_in_the_plane_of_a_and_b": [["Sn", 0.0, 0.0, 0.0], ["Ga", -1.44, -1.44, -1.45], ["Ga", 1.45, 1.45, -1.45], ["Ga", 1.45, -1.44, 1.44], ["Ga", -1.44, 1.45, 1.44], ["P", -2.77, -2.77, -0.01], ["P", 0.01, -2.77, 2.77], ["P", -2.77, 0.01, 2.77], ["P", 2.78, 2.78, -0.01], ["P", -2.78, -0.01, -2.78], ["P", 0.01, 2.78, -2.78], ["P", 2.78, -0.01, 2.78], ["P", 2.78, -2.78, 0.01], ["P", -0.01, -2.78, -2.78], ["P", 2.78, 0.01, -2.78], ["P", -2.78, 2.78, 0.01], ["P", -0.01, 2.78, 2.78]]}, "notes": {"on all the methods": ["These values are for this defect alone, spread at random, with no clusters or precipitates. The higher concentrations may be far more than the crystal can dissolve.", "A charged defect comes with free carriers or with other defects that balance its charge, and their own scattering is left out, as is any heat that carriers conduct. For a shallow dopant, the free carriers can scatter more than the dopant does.", "The charge's pull on the ions is included only within the supercell. In 16 tests in r²SCAN, carrying it on to 11 Å by Coulomb's law typically raised the added resistivity by about 10% (from −4 to +21%), so it's probably a little low here, unless other charges screen that pull. The rates at the lowest frequencies typically rose by half, and at most nearly threefold, while some others fell. In 56 more tests it moved the lowest resonance by over 10% in about a tenth, and at most by a factor of two.", "Spin–orbit coupling is left out.", "In r²SCAN, the added resistivity at 1e20 per cm³ changes by 0.11% without the finest mesh of wavevectors, by relaxation times, and by 3.3% if the second neighbours' own force constants come from the strain alone.", "The pure crystal's own force constants and scattering rates were calculated once beforehand, in 113 core-hours, which the runs below leave out.", "VASP prints its BRMIX warning once in a charged cell's first, rough run, since that starts from neutral atoms' density. That one is harmless."]}, "run_times": ["r²SCAN relaxation in VASP, 2 runs (64 to 216 atoms): 316 to 678 s each on 32 vCPUs (AMD EPYC, Intel Xeon).", "r²SCAN relaxation in VASP (64 atoms): 50 s on 16 vCPUs (AMD EPYC).", "r²SCAN force constants in VASP (64 atoms): 643 s on 16 vCPUs (AMD EPYC).", "the change in the force constants, and the supercell's stability, 4 runs: 1 to 2 s each on 4 vCPUs (AMD EPYC, Intel Xeon).", "r²SCAN force constants in VASP, 2 runs (216 atoms): 1,241 to 1,746 s each on 32 vCPUs (AMD EPYC, Intel Xeon).", "the T-matrix, and the Boltzmann equation in phono3py, 3 runs: 271 to 290 s each on 16 vCPUs (AMD EPYC, Intel Xeon).", "the scattering's phase shifts, for any resonances, 3 runs: 82 to 89 s each on 16 vCPUs (AMD EPYC).", "HSE06 relaxation in VASP (64 atoms): 259 s on 16 vCPUs (AMD EPYC).", "HSE06 force constants in VASP (64 atoms): 1,187 s on 16 vCPUs (Intel Xeon).", "PBEsol relaxation in VASP (64 atoms): 48 s on 16 vCPUs (AMD EPYC).", "PBEsol force constants in VASP (64 atoms): 241 s on 16 vCPUs (AMD EPYC)."]}